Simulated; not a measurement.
{"formula": "La2MgGeO6", "space_group": "R-3", "property": "refractive index and optical absorption", "method": {"name": "r²SCAN by independent particles, moved to HSE06's gap, without excitons, local fields, phonons or spin–orbit coupling", "program": "dft", "known_error": "In our tests on 54 crystals with direct gaps over 1.2 eV, it missed the refractive index measured below the gap by 3% on average, while Abbe numbers were about a quarter too high, and absorption near the edge was often only half the measured."}, "notes": ["r²SCAN misplaces the f levels of La, so the transitions from or to them are unreliable.", "The remaining notes are on the crystal's structure and ground state.", "The gap in r²SCAN is typically 20 to 30% too narrow, by our tests."], "structure": {"cell": {"a": 5.521, "c": 13.334}, "sites": [["La", "6c", 0, 0, 0.2506], ["Mg", "3a", 0, 0, 0], ["Ge", "3b", 0, 0, 0.5], ["O", "18f", 0.0148, 0.4495, 0.2477]], "relaxed_in": "r²SCAN", "starting_structure": "a measured one from the Crystallography Open Database"}, "values": {"refractive_index_at_long_wavelengths": 2.01, "electronic_permittivity": 4.05, "refractive_index_at_589_nm": 2.05, "refractive_index_at_589_nm_by_polarisation": {"across c": 2.06, "along c": 2.02}, "birefringence_at_long_wavelengths": 0.037, "birefringence_at_589_nm": 0.038, "abbe_number": 46, "onset_of_direct_absorption_at_1_per_μm_eV": 6.26, "onset_above_band_gap_eV": 0.26, "onset_of_direct_absorption_at_10_per_μm_eV": 6.37, "direct_absorption_at_589_nm_per_μm": 0, "efficiency_of_an_ideal_solar_cell_0.5_μm_thick_by_direct_absorption_percent": 0.0}, "ground_state": {"method": "r²SCAN", "program": "dft", "energy_above_hull_meV_per_atom": 0, "magnetic_order": "none"}, "notes_on_the_results": {"notes": ["Every transition is moved up by 1.10 eV, which makes the least direct gap 6.11 eV, as in HSE06. The band gap in HSE06 is 5.99 eV, and without phonons nothing is absorbed between the two.", "The transition across r²SCAN's least direct gap, at Γ, is weak: its Kane energy 2|p|²/m is 0.05 eV, as a mean over polarisations (0.07 across c and 0.00 along c). That is summed over the 2 transitions within about 0.03 eV of the lowest. The first transition at that point whose mean Kane energy is 1 eV or more lies 0.32 eV higher.", "Up to 13 eV, the mean ε₂, smoothed, has peaks of 4.5 at 7.3 eV and 7.4 at 9.2 eV.", "The onsets share the error of HSE06's gap. In our tests on crystals other than halides to which it gave 4 to 6 eV, HSE06 missed 14 measured band gaps by 0.4 eV on average, nearly always too narrow, and 28 edges of absorption by as much, either way.", "The remaining notes are on the crystal's structure and ground state.", "The crystal's relaxation began in space group R3 with 10 atoms in the primitive cell, and ended within 0.03 Å of the higher symmetry of space group R-3."]}, "run_times": {"this_property": ["HSE06 single point with band energies (10 atoms, 50 k-points, bands at 3 k-points): 21 s on 16 vCPUs (AMD EPYC).", "r²SCAN single point with independent-particle optics, 2 runs (10 atoms, 5×5×5 k-mesh): 5 s (1 k-point for the optics, 43 empty bands) and 64 s (52 empty bands) on 4 vCPUs (AMD EPYC).", "Together these used 10 vCPU-minutes."]}}